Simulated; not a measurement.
{"formula": "Be4H7F", "space_group": "Pmn2_1", "property": "effective masses", "method": {"name": "r²SCAN without spin–orbit coupling or phonons, as the bare bands' conductivity masses, averaged over each edge's carriers at 300 K", "program": "The DFT code and BoltzTraP2 26.3.1", "known_error": "In our tests against HSE06 with spin–orbit coupling, r²SCAN's mean masses were 8% off for the electrons of 12 semiconductors and 13% off for the holes of nine, which were mostly too light."}, "notes": ["A carrier's mass is the harmonic mean over directions.", "The distance to the next band is the least at one k-point, among the states within 0.1 eV of the edge.", "Coordinates of k are in the reciprocal axes of the conventional cell.", "The remaining notes are on the crystal's structure and ground state.", "The gap in r²SCAN is typically 20 to 30% too narrow, by our tests."], "structure": {"cell": {"a": 11.565, "b": 4.475, "c": 4.089}, "sites": [["Be", "4b", 0.0892, 0.0061, 0], ["Be", "4b", 0.248, 0.6664, 0.3091], ["H", "2a", 0, 0.833, 0.8254], ["H", "4b", 0.1435, 0.8086, 0.226], ["H", "4b", 0.1552, 0.149, 0.7491], ["H", "4b", 0.235, 0.6142, 0.6519], ["F", "2a", 0, 0.2101, 0.182]], "relaxed_in": "r²SCAN", "starting_structure": "a calculated one from the Alexandria database"}, "values": {"electron_mass_mₑ": 0.81, "electron_masses_by_direction_mₑ": {"along c": 0.3, "along b": 3.6, "along a": 7.6}, "electron_density_of_states_mass_mₑ": 2.4, "effective_density_of_conduction_states_at_300_K_per_cm3": 9.1e+19, "conduction_bottom_at": "near k = (0.35, 0, 0)", "distance_to_the_next_conduction_band_eV": 0.0, "hole_mass_mₑ": 2.6, "hole_masses_by_direction_mₑ": {"along c": 1.5, "along b": 2.5, "along a": 8.4}, "hole_density_of_states_mass_mₑ": 4.5, "effective_density_of_valence_states_at_300_K_per_cm3": 2.4e+20, "valence_top_at": "near k = (0, 0.25, 0)", "distance_to_the_next_valence_band_eV": 0.0}, "ground_state": {"method": "r²SCAN", "program": "dft", "energy_above_hull_meV_per_atom": 62, "magnetic_order": "none"}, "run_times": {"this_property": ["r²SCAN single point with band energies, 5 runs (24 atoms, 50 k-points): from 8 s (bands at 320 k-points) to 11 s (bands at 234 k-points) on 16 vCPUs, summing to 47 s.", "r²SCAN single point with band energies, 2 runs (24 atoms, 50 k-points): 10 s (bands at 2 k-points) and 13 s (bands at 19 k-points) on 4 vCPUs (Intel Xeon).", "BoltzTraP2, band interpolation and Boltzmann transport (24 atoms, 7 bands, 533 irreducible k-points): 20 s on 4 vCPUs (Intel Xeon).", "Together these used 15 vCPU-minutes."]}}